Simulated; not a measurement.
{"formula": "PbTe", "space_group": "Fm-3m", "property": "dielectric response", "method": {"name": "r²SCAN perturbation theory for the field, and r²SCAN+rVV10 finite displacements for the vibrations, at 0 K", "program": "dft", "known_error": "In our tests of r²SCAN on salts of Pb or Bi, without spin–orbit coupling, the static permittivity was typically 17% from the measured one and up to 68% (12 crystals), and the electronic permittivity was typically 26% too low where it was over 10 (6 crystals)."}, "notes": ["The indices and the reflectance, at normal incidence, hold well below the gap and above the vibrations, and the polarisability is by Clausius and Mossotti's relation.", "The listed frequencies are harmonic, at Γ and transverse, with each degenerate set given once. Stability away from Γ wasn't calculated.", "The remaining notes are on the crystal's structure and ground state.", "The ground state's two gaps alone don't show whether spin–orbit coupling has inverted the bands.", "Without spin–orbit coupling, the gap in r²SCAN+rVV10 of a compound of Pb, Bi or Po can be far wider than the real one, as it is in PbTe and Bi₂Te₃.", "With spin–orbit coupling a gap in r²SCAN+rVV10 is usually too narrow, unless the bands are inverted, so it needn't be nearer the real one than the gap without."], "caution": "Some of these results are doubtful; see the notes after them.", "structure": {"cell": {"a": 6.492}, "sites": [["Pb", "4a", 0, 0, 0], ["Te", "4b", 0.5, 0.5, 0.5]], "relaxed_in": "r²SCAN+rVV10", "starting_structure": "a measured one from the Crystallography Open Database"}, "values": {"static_permittivity": 275, "electronic_permittivity": 23.5, "ionic_permittivity": 252, "refractive_index": 4.84, "principal_refractive_indices": [4.843, 4.843, 4.843], "birefringence": 0.0, "reflectance_below_the_gap": 0.433, "electronic_polarisability_Å3_per_formula_unit": 14.4, "static_permittivity_tensor": [[275, 0, 0], [0, 275, 0], [0, 0, 275]], "electronic_permittivity_tensor": [[23.5, 0, 0], [0, 23.5, 0], [0, 0, 23.5]], "born_charges_e": [{"site": "Pb", "mean": 5.77}, {"site": "Te", "mean": -5.77}], "infrared_active_frequencies_cm-1": [35], "permittivity_that_each_adds": [252], "other_optical_frequencies_cm-1": [], "highest_polar_longitudinal_frequency_cm-1": 119}, "measured": ["The measured highest zone-centre phonon that isn't an LO mode is 31.7 cm⁻¹, a transverse optical mode, at 300 K (quoted by Zhang et al., Physical Review B, 2009).", "The measured electronic permittivity is 33, from the infrared refractive index (quoted by Egerton, thesis, 1968).", "A measured frequency includes anharmonicity, which a harmonic one leaves out, and a mode that the measurement doesn't see can lie higher.", "Measured: electronic permittivity 32.8.", "Measured: electronic permittivity 32.6 (rock-salt).", "Measured: highest zone-centre phonon 31.46 cm⁻¹ (rocksalt, 296 K, inelastic neutron scattering).", "Measured: highest zone-centre phonon 25.81 cm⁻¹ (rocksalt, single crystal, 100 K, inelastic neutron scattering).", "Measured: refractive index 5.64.", "Measured: refractive index 5.7 (rock salt, 300 K).", "Measured: refractive index 5.48 (at 18520 nm).", "Measured: static permittivity 428 (298 K).", "Measured: static permittivity 412.", "Measured: static permittivity 400 (300 K, paraelectric; small-field value at 77 K about twice as large).", "Measured: zone-centre LO phonon 114 cm⁻¹ (unscreened LO frequency).", "Measured: zone-centre LO phonon 114 cm⁻¹ (NaCl type, 300 K)."], "ground_state": {"method": "r²SCAN+rVV10", "program": "dft", "energy_above_hull_meV_per_atom": 0, "magnetic_order": "none"}, "notes_on_the_results": {"notes": ["The ions' part of the static permittivity comes from the vibration at 35 cm⁻¹, whose kinetic energy is 62% Te and 38% Pb.", "Spin–orbit coupling more than halves the gap in r²SCAN+rVV10, so these values, which leave it out, may be far off.", "With so narrow a gap the electronic permittivity can be far off.", "The structure's symmetry forbids piezoelectricity."]}, "run_times": {"this_property": ["r²SCAN+rVV10 finite-difference Γ-point phonons with their ground state (2 atoms, 7×7×7 k-mesh): 39 s on 4 vCPUs (Intel Xeon).", "r²SCAN+rVV10 finite-difference Γ-point phonons with their ground state (2 atoms, 11×11×11 k-mesh): 8 s on 16 vCPUs (Intel Xeon).", "r²SCAN DFPT permittivity and Born charges with their ground state (2 atoms, 7×7×7 k-mesh, 12×12×12 k-mesh for the field's response in a reduced basis): 47 s on 4 vCPUs (Intel Xeon).", "Together these used 7.9 vCPU-minutes."]}}